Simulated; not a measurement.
{"formula": "CaPt2Al9", "space_group": "I4_1/amd", "property": "Bader charges", "method": {"name": "r²SCAN, with Bader's analysis of the density", "program": "our DFT code", "known_error": "In our tests on over 100 crystals, our DFT code's and VASP's mean charges of an element differed by 0.01 e in the median, and by about 0.3 e at most, in perchlorates, where our DFT code's match a calculation with all the electrons."}, "notes": ["Sites are numbered by element in the order of the structure's list, and are given only where an element's atoms differ by 0.05 e or more.", "A Bader charge is not an oxidation state: in a salt it's usually smaller, and in an alloy it also counts how the atoms share the space.", "Our own script averages the atoms' charges, and gives any maximum of the density on a bond between two like atoms of a non-metal or metalloid to those atoms.", "Electrons between the atoms, as in an electride, count as an atom's unless the density has a maximum there.", "The values leave out spin–orbit coupling."], "structure": {"origin_choice": 2, "cell": {"a": 10.721, "c": 7.063}, "sites": [["Ca", "4a", 0, 0.75, 0.125], ["Pt", "8d", 0, 0, 0.5], ["Al", "4b", 0, 0.25, 0.375], ["Al", "32i", 0.1218, 0.0492, 0.1804]], "relaxed_in": "r²SCAN", "starting_structure": "a calculated one from the Alexandria database"}, "values": {"mean_charges_e": {"Ca": 1.36, "Pt": -4.25, "Al": 0.79}, "charges_of_unlike_sites_e": {"Al1": 1.37, "Al2": 0.72}, "mean_basin_volumes_Å3": {"Ca": 14.5, "Pt": 35.4, "Al": 13.1}}, "ground_state": {"method": "r²SCAN", "program": "our DFT code", "energy_above_hull_meV_per_atom": 90, "magnetic_order": "none"}, "run_times": {"this_property": ["Our DFT code, r²SCAN single point with Bader charges (24 atoms, 256 k-points): 17 s on 16 vCPUs (AMD EPYC)."]}}